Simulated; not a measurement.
{"formula": "La8Ir3AuTe4", "space_group": "R-3m", "property": "electric field gradients and quadrupole couplings", "method": {"name": "r²SCAN+rVV10", "program": "dft", "known_error": "In our tests on 74 crystals, 83 quadrupole couplings of various elements lay typically 10% from the measured ones, and within 25% four times in five, though small ones can be far off."}, "notes": ["Spin–orbit coupling is left out, which can move the gradients at and beside Ir, Au and Te. In our tests it moved some heavy elements' by next to nothing, and Bi's in Bi₂Se₃ by over half."], "caution": "Some of these results are doubtful; see the notes after them.", "structure": {"cell": {"a": 8.595, "c": 22.885}, "sites": [["La", "6c", 0, 0, 0.2365], ["La", "18h", 0.1597, 0.8403, 0.0958], ["Ir", "9d", 0.5, 0, 0.5], ["Au", "3b", 0, 0, 0.5], ["Te", "3a", 0, 0, 0], ["Te", "9e", 0.5, 0, 0]], "relaxed_in": "r²SCAN+rVV10", "starting_structure": "a calculated one from the Alexandria database"}, "values": {"sites": null}, "ground_state": {"method": "r²SCAN+rVV10", "program": "dft", "energy_above_hull_meV_per_atom": 43, "magnetic_order": "none"}, "notes_on_the_results": {"notes": ["The gradients are for atoms at rest. Vzz is the tensor's principal value of largest size, in 10²¹ V/m², and η its asymmetry. C_Q is the size of eQVzz/h, for ¹⁹⁷Au, which has spin 3/2 and Q = +547 mb (Stone, IAEA, INDC(NDS)-0833, 2021). A site's number counts its element's sites in the structure's order. None is given as a value, since a gradient at Au didn't settle.", "The gradient at Au didn't settle, since its Vzz of about +0.23 changes by 0.53 on a coarser mesh of k-points.", "Vzz at other sites: La1 −3.00, La2 −5.75, Ir −6.21, Te1 +6.55, Te2 +5.86.", "At another element's site that isn't called unsure, a coarser mesh of k-points may change the gradient by up to a quarter, or by 0.04 × 10²¹ V/m² where it is small."]}, "run_times": {"this_property": ["r²SCAN+rVV10 single point with electric field gradients, 2 runs (16 atoms, 800 eV cutoff): 50 s (6×6×6 k-mesh) and 1.7 min (432 k-points) on 16 vCPUs."]}}